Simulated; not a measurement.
{"film": "amorphous SiO₂ of ordinary density, built by bond switching", "guest": "Ti", "charge": "0", "method": "Plane-wave PAW DFT in our DFT code, at Γ, in fixed periodic cells with one added atom of the guest. Many starts were proposed by a learned potential, and r²SCAN found every structure here, with a cutoff of 330 eV, coarse grids and a held total spin. Energies are single points at those structures, with a free spin and the program's search for lower electronic states, in r²SCAN, r²SCAN+rVV10 and PBEsol at 570 eV, and in HSE06 and DD-PBE0 at 510 eV. (The cutoffs are smooth, and the program's warnings quote their upper ends, 10% higher.) Another method may prefer another site, spin or path than r²SCAN's. DD-PBE0 is PBE0 with 1/ε∞ of exact exchange, here 0.47. A full shell with a wide gap was tested for a magnetic state only in r²SCAN. There is no spin–orbit coupling, and no thermal or zero-point term. A cell's highest filled and lowest empty Kohn–Sham levels are given where they lie at the guest, shifted for its images, which can put them outside the gap.", "cells": "The film is modelled by 5 periodic cells, with no surface, which were chosen from 12 for a low energy and a wide gap. Each was built from chosen groups, with no dangling bond, by Wooten, Winer and Weaire's bond switching on our own rough springs, at a chosen 2.2 g/cm³, so its chemistry is assumed, and a deposited film has more defects. The learned potential PET-MAD-S 1.6 then relaxed each, with or without a brief anneal, and kept whichever of 50 or more local disturbances lowered it, and r²SCAN+rVV10 relaxed it to zero stress. This record uses 2 of them.", "check_against_measurements": "This film and charge haven't been checked. In the method's main check, which it missed, singly charged ions' barriers in SiO₂ and As₂Se₃ were about a quarter too low. Six looser comparisons were from 56% too low to 31% too high, and four disputed or doubtful measurements were missed by factors of 2 to 9.", "known_errors": "Cells' barriers scatter by a median 21% of their mean. A missed chain leaves a barrier too high, and a missed site too low. Searched twice as hard from another seed, 11 barriers under 2.8 eV moved by a mean of 7% (37% at worst). Higher ones are usually too high: 11 moved by a mean of 12% (39% at worst), mostly downwards. The RPA, at r²SCAN's structures, differed from 113 full shells' barriers by a mean of 4%, and VASP's r²SCAN from 14 barriers by 1%. In cells four times as large, 9 barriers at charge +1 moved by a mean of 1.4%, and 3 other saddles weren't found again. Real films have rarer and deeper traps, and other defects, than a few small cells do.", "film_alone": {"atoms_in_a_cell": {"Si": 36, "O": 72}, "density_g_per_cm3": 2.27, "r²SCAN_permittivity_at_Γ_as_a_median_of_three_cells": {"static": 3.81, "optical": 2.13}, "gap_at_Γ_eV": {"r²SCAN": 6.45, "r²SCAN+rVV10": 6.32, "PBEsol": 5.72, "HSE06": 7.55, "DD-PBE0": 10.63}}, "definitions": "A cell's barrier is the highest top on the lowest chain of hops found that takes the guest from its lowest site to a site at least 10 Å away, and counts from the lowest site. The search, in r²SCAN, pulled the guest from the low sites in many directions, ran elastic bands between some of them, converged the saddles that mattered, and relaxed to both sides of each. The other methods were run only at the first site and r²SCAN's one or two highest tops, so they can miss their own highest. It's that atom's own barrier, with no field and no other defect. The charge is the whole cell's, and the barrier has no correction for its images. The film's strain energy is that of its atoms as they stand, with the guest taken away, over the untouched film. Its lasting change compares the last site with the first, each emptied and relaxed. Two of the film's atoms count as bonded up to 0.33 Å over their covalent radii's sum, unless both are Si, Ge, B or P and they share two or more N, O or C neighbours. A bond is listed as broken or made only if their distance also changes by over 0.5 Å, and a metal's contacts with metals, Si or Ge aren't listed.", "this_charge's_mean_energy_over_the_stablest_at_mid-gap_eV": {"r²SCAN": 0.69, "HSE06": 1.12}, "mean_barrier_eV": {"r²SCAN": 2.76, "r²SCAN+rVV10": 2.72, "PBEsol": 3.12, "HSE06": 3.0, "DD-PBE0": 2.91}, "methods_spread_percent_of_r²SCAN's": 14, "methods_agree_on_the_cells'_order": true, "rates": {"about": "log₁₀ of the rate a second of such a move, from each method's mean barrier, with an assumed prefactor of 10¹³ a second, no field, and the film and the charge unchanged. An error of 0.2 eV is 1.5 powers of ten at 400 °C.", "100 °C": {"r²SCAN": -24.3, "r²SCAN+rVV10": -23.7, "PBEsol": -29.1, "HSE06": -27.5, "DD-PBE0": -26.3, "r²SCAN's_slowest_and_fastest_cells": [-24.5, -24.2]}, "400 °C": {"r²SCAN": -7.7, "r²SCAN+rVV10": -7.4, "PBEsol": -10.4, "HSE06": -9.5, "DD-PBE0": -8.8, "r²SCAN's_slowest_and_fastest_cells": [-7.8, -7.6]}}, "by_cell": {"cell 1": {"search": "16 paths that a learned potential proposed, 846 pulls (131 of them drawing together atoms of the film that had lost a bond) and 35 bands met 385 sites and 79 converged saddles, in 30,515 force calls, of which the last 4,222 gained little or nothing.", "barrier_eV": {"r²SCAN": 2.78, "r²SCAN+rVV10": 2.74, "PBEsol": 3.12, "HSE06": 3.0, "DD-PBE0": 2.74}, "r²SCAN": {"lowest_site": {"film's_bonds_changed": {"broken": {"Si–O": 3}, "made": {"Si–Si": 1, "Si–O": 1}}, "neighbours_Å": "O 1.87, O 1.90, O 2.37", "cell's_moment_μB": 2.0, "guest's_Hirshfeld_moment_μB": 1.77, "highest_filled_level": {"over_the_film's_valence_edge_eV": 4.36, "share_on_the_guest": 0.86}, "lowest_empty_level": {"over_the_film's_valence_edge_eV": 6.15, "share_on_the_guest": 0.78}, "film's_strain_energy_eV": 9.07, "atoms_within_3.6_Å_of_the_guest_xyz": "O 0.36 -0.79 1.66; O -0.44 1.85 0.09; O -0.20 -1.84 -1.48; Si -0.22 -0.44 3.11; Si -0.28 3.07 -0.90; Si -1.72 -1.83 -2.15; O -2.81 -1.61 -0.99; O -0.50 1.16 3.26; O 1.11 2.87 -1.70; O -1.70 -0.52 -3.10"}, "highest_top": {"distance_from_the_lowest_site_Å": 7.3, "film's_bonds_changed_since_then": {"broken": {"Si–Si": 1, "Si–O": 1}, "made": {"Si–O": 2}}, "neighbours_Å": "O 1.95", "guest's_Bader_charge_e": 0.96, "cell's_moment_μB": 2.0, "guest's_Hirshfeld_moment_μB": 2.55, "highest_filled_level": {"over_the_film's_valence_edge_eV": 4.7, "share_on_the_guest": 0.84}, "film's_strain_energy_eV": 5.28, "atoms_within_3.6_Å_of_the_guest_xyz": "O 0.88 -1.70 0.40; O -0.94 1.45 2.29; Si 0.84 -2.25 1.89; O 0.16 -1.36 -2.77; O -0.58 -1.76 2.59; O -0.47 1.17 -3.02; O 1.57 0.86 2.92; O -3.21 1.21 0.97; Si -0.90 -0.34 -3.45"}, "hops": [{"top_eV": 2.33, "neighbours_at_the_top_Å": "O 1.86, O 1.98, O 2.18, O 2.72", "next_site_eV": 0.38, "neighbours_there_Å": "O 1.86, O 1.90, O 2.47", "guest_moves_Å": 0.1, "film's_largest_move_Å": 2.8, "lesser_sites_passed": 4}, {"top_eV": 2.61, "neighbours_at_the_top_Å": "O 1.90, O 2.23, O 2.45, Si 2.47, O 2.52, O 2.54", "next_site_eV": 0.93, "neighbours_there_Å": "O 1.93, O 2.14, O 2.26, O 2.35, O 2.68", "guest_moves_Å": 5.1, "film's_largest_move_Å": 2.4, "lesser_sites_passed": 16}, {"top_eV": 2.78, "neighbours_at_the_top_Å": "O 1.95", "next_site_eV": 0.97, "neighbours_there_Å": "O 1.88, O 1.95, O 2.32, O 2.44", "guest_moves_Å": 3.1, "film's_largest_move_Å": 1.3, "lesser_sites_passed": 4}, {"top_eV": 2.3, "neighbours_at_the_top_Å": "O 1.92, O 1.94, O 2.27, O 2.33", "next_site_eV": 0.59, "neighbours_there_Å": "O 1.97, O 2.16, O 2.17, O 2.20, O 2.22", "guest_moves_Å": 2.1, "film's_largest_move_Å": 2.0}, {"top_eV": 2.37, "neighbours_at_the_top_Å": "O 2.32, O 2.41, O 2.76", "next_site_eV": 0.63, "neighbours_there_Å": "O 1.86, O 2.40, Si 2.53", "guest_moves_Å": 6.6, "film's_largest_move_Å": 1.7, "lesser_sites_passed": 12}, {"top_eV": 2.39, "top_is": "a site with next to no barrier beside it", "neighbours_at_the_top_Å": "O 2.29, O 2.48, O 2.50", "next_site_eV": 2.39, "neighbours_there_Å": "O 2.29, O 2.48, O 2.50", "guest_moves_Å": 1.7, "film's_largest_move_Å": 1.4}], "film's_bonds_changed_at_the_end": {"broken": {"Si–Si": 1, "Si–O": 1}, "made": {"Si–O": 3}}, "lasting_change_in_the_film_eV": -3.56}}, "cell 2": {"search": "8 paths that a learned potential proposed, 262 pulls (30 of them drawing together atoms of the film that had lost a bond) and 18 bands met 196 sites and 39 converged saddles, in 12,733 force calls, of which the last 7,439 gained little or nothing.", "barrier_eV": {"r²SCAN": 2.75, "r²SCAN+rVV10": 2.7, "PBEsol": 3.11, "HSE06": 3.01, "DD-PBE0": 3.08}, "r²SCAN": {"lowest_site": {"film's_bonds_changed": {"broken": {"Si–O": 1}}, "neighbours_Å": "O 1.92, O 2.26, Si 2.53, O 2.83", "guest's_Bader_charge_e": 1.42, "cell's_moment_μB": 2.0, "guest's_Hirshfeld_moment_μB": 1.7, "highest_filled_level": {"over_the_film's_valence_edge_eV": 4.75, "share_on_the_guest": 0.77}, "lowest_empty_level": {"over_the_film's_valence_edge_eV": 5.95, "share_on_the_guest": 0.75}, "film's_strain_energy_eV": 5.66, "atoms_within_3.6_Å_of_the_guest_xyz": "O -0.63 -0.57 -1.72; O 1.94 1.08 -0.41; Si 1.73 -1.84 -0.03; O -1.05 2.55 0.62; O -2.58 -1.43 0.60; O 0.23 2.67 -1.60; O -1.58 1.03 2.55; Si 1.80 2.53 -1.17; O -0.69 -2.59 1.97; Si 3.30 0.39 0.28; Si -1.60 -1.46 -2.60; O 1.69 -2.70 -1.43; O 3.29 -1.19 -0.03; Si -1.02 3.36 -0.80"}, "highest_top": {"distance_from_the_lowest_site_Å": 7.5, "film's_bonds_changed_since_then": {"made": {"Si–O": 1}}, "neighbours_Å": "O 2.24, Si 3.29", "guest's_Bader_charge_e": 0.64, "cell's_moment_μB": 4.0, "guest's_Hirshfeld_moment_μB": 2.99, "highest_filled_level": {"over_the_film's_valence_edge_eV": 5.26, "share_on_the_guest": 0.81}, "film's_strain_energy_eV": 1.12, "atoms_within_3.6_Å_of_the_guest_xyz": "O 0.43 -1.83 -1.23; O -2.44 -0.42 1.53; O 1.10 0.72 -2.64; O 0.52 3.11 0.74; O 2.45 -2.17 0.32; Si 2.08 2.47 0.62; O -1.69 -1.12 -2.60; Si 1.41 -2.99 -0.56; Si -0.40 -2.09 -2.63; O 2.39 2.25 -1.02; Si 1.38 2.28 -2.26; O -0.02 3.00 -1.84"}, "hops": [{"top_eV": 2.66, "neighbours_at_the_top_Å": "O 2.83", "next_site_eV": 0.92, "neighbours_there_Å": "O 1.98, O 2.34, O 2.52, Si 2.62", "guest_moves_Å": 5.7, "film's_largest_move_Å": 1.8, "lesser_sites_passed": 3}, {"top_eV": 2.75, "neighbours_at_the_top_Å": "O 2.24, Si 3.29", "next_site_eV": 1.0, "neighbours_there_Å": "O 1.88, O 2.29, Si 2.45, O 2.48, O 2.75", "guest_moves_Å": 4.6, "film's_largest_move_Å": 1.4, "lesser_sites_passed": 1}, {"top_eV": 1.78, "neighbours_at_the_top_Å": "O 1.90, O 2.07, Si 2.44, O 2.51, O 2.66", "next_site_eV": 1.02, "neighbours_there_Å": "O 1.86, O 2.18, O 2.35, Si 2.52, O 2.66", "guest_moves_Å": 2.6, "film's_largest_move_Å": 1.5, "lesser_sites_passed": 2}], "film's_bonds_changed_at_the_end": {"broken": {"Si–O": 1}, "made": {"Si–O": 1}}, "lasting_change_in_the_film_eV": 0.0}}}, "doubts": ["Some of these results are doubtful; see the notes after them."], "notes_on_the_results": {"doubts": ["At the highest top in cell 1, in PBEsol, an electron lies in the film, away from the guest.", "At the highest top in cell 2, the state in r²SCAN, r²SCAN+rVV10, PBEsol, HSE06 and DD-PBE0 has a moment of about 4 μB, but the structure was found with 2.", "At the highest top in cell 2, the program questions the state or energy in r²SCAN, r²SCAN+rVV10 and PBEsol (changed_orbitals).", "In cell 2 the single points put the barrier far from the search's own, so an electronic state probably differs."]}, "run_times": ["further relaxations at one charge, in r²SCAN at the searches' cutoff, in our DFT code, 2 runs (109 atoms): 145 to 148 s each on one H100.", "a stretch of the search for hops, in r²SCAN at the searches' cutoff, in our DFT code, 6 runs (109 atoms): 1,118 to 4,255 s each on one H100.", "searches for saddles and their ends with a learned potential, and not DFT, 4 runs (109 atoms): 643 to 818 s each on one shared H100.", "saddles from proposed paths, in r²SCAN at the searches' cutoff, in our DFT code, 2 runs (109 atoms): 561 to 952 s each on one H100.", "bands that could complete a lower chain, in r²SCAN at the searches' cutoff, in our DFT code, 3 runs (109 atoms): 70 to 121 s each on one H100.", "single points in r²SCAN, with the search for lower states, in our DFT code, 6 runs (108 to 109 atoms): 49 to 1,860 s each on 8 vCPUs (AMD EPYC 9755).", "single points in r²SCAN, then r²SCAN+rVV10, then PBEsol, with the search for lower states, in our DFT code, 6 runs (109 atoms): 267 to 431 s each on 8 vCPUs (AMD EPYC 9755).", "single points in HSE06, then DD-PBE0, with the search for lower states, in our DFT code, 6 runs (109 atoms): 45 to 81 s each on one H100.", "relaxations of the film with the guest taken out, in r²SCAN at the searches' cutoff, in our DFT code, 2 runs (108 atoms): 179 to 348 s each on 4 vCPUs (AMD EPYC 9755)."]}